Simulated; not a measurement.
{"formula": "Cs2KNbTe4", "space_group": "I-42m", "property": "effective masses", "method": {"name": "r²SCAN+rVV10 without spin–orbit coupling or phonons, as the bare bands' conductivity masses, averaged over each edge's carriers at 300 K", "program": "The DFT code and BoltzTraP2 26.3.1", "known_error": "In our tests against HSE06 with spin–orbit coupling, r²SCAN's mean masses were 8% off for the electrons of 12 semiconductors and 13% off for the holes of nine, which were mostly too light."}, "notes": ["A carrier's mass is the harmonic mean over directions.", "The distance to the next band is the least at one k-point, among the states within 0.1 eV of the edge.", "Spin–orbit coupling on its heavy atoms can change the masses markedly.", "Spin–orbit coupling splits a degenerate valence top, and can make the holes' density-of-states mass lighter.", "Coordinates of k are in the reciprocal axes of the conventional cell.", "The remaining notes are on the crystal's structure and ground state.", "The gap in r²SCAN+rVV10 is typically 20 to 30% too narrow, by our tests.", "With spin–orbit coupling a gap in r²SCAN+rVV10 is usually too narrow, so it needn't be nearer the real one than the gap without."], "values": {"electron_mass_mₑ": 0.9, "electron_masses_by_direction_mₑ": {"in the ab plane": 0.82, "along c": 1.1}, "electron_density_of_states_mass_mₑ": 0.87, "effective_density_of_conduction_states_at_300_K_per_cm3": 2e+19, "conduction_bottom_at": "zone-boundary point k = (1, 0, 0)", "distance_to_the_next_conduction_band_eV": 0.07, "hole_mass_mₑ": 1.0, "hole_masses_by_direction_mₑ": {"in the ab plane": 0.91, "along c": 1.4}, "hole_density_of_states_mass_mₑ": 1.7, "effective_density_of_valence_states_at_300_K_per_cm3": 5.7e+19, "valence_top_at": "zone-boundary point k = (1, 0, 0)", "distance_to_the_next_valence_band_eV": 0.0}, "structure": {"cell": {"a": 9.116, "c": 8.401}, "sites": [["Cs", "4c", 0, 0.5, 0], ["K", "2a", 0, 0, 0], ["Nb", "2b", 0, 0, 0.5], ["Te", "8i", 0.1661, 0.1661, 0.3184]], "relaxed_in": "r²SCAN+rVV10", "starting_structure": "a calculated one from the Open Quantum Materials Database"}, "ground_state": {"method": "r²SCAN+rVV10", "program": "dft", "energy_above_hull_meV_per_atom": 46, "magnetic_order": "none"}, "notes_on_the_results": {"notes": ["Two bands meet at the valence top, to within 5 meV."]}, "run_times": {"this_property": ["r²SCAN+rVV10 single point with band energies, 2 runs (8 atoms, 3×3×3 k-mesh): 18 s (bands at 27 k-points) and 37 s (bands at 45 k-points) on 4 vCPUs (Intel Xeon).", "r²SCAN+rVV10 single point with band energies, 4 runs (8 atoms, 3×3×3 k-mesh): from 10 s (bands at 124 k-points) to 22 s (bands at 106 k-points) on 16 vCPUs, summing to 64 s.", "BoltzTraP2, band interpolation and Boltzmann transport (8 atoms, 5 bands, 282 irreducible k-points): 7 s on 4 vCPUs (AMD EPYC).", "Together these used 21 vCPU-minutes."]}}